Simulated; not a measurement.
{"series": "Core levels after adsorption of MeSO3H on amorphous SiO₂", "what_changes": "how the surface is ended", "about": "These values are gathered from the members' own records, and the series may have further members that aren't given here. A pair of members is compared in the methods that have both. The methods disagree on it if two put it in opposite orders, each by more than any stated margin, and it's otherwise too close to tell if one is within that margin. Signs are counted likewise. A percentage is null where the mean size is within the margin. Agreement between methods doesn't show that they're right.", "quantities": [{"quantity": "S 2p3/2 binding energy from the clean face's vacuum level, in eV", "methods_and_checks": ["Plane-wave PAW DFT in VASP 6.6.1, as the difference of total energies with and without a core hole, corrected on a surface for the hole's periodic images. Each functional takes the same structure, which r²SCAN+rVV10 in our DFT code relaxed, mostly from a learned potential's proposal. Each element's binding energies are tied to one measured line, so the functionals' agreement on their size shows little, and it's their changes between members that test them. The runs have a frozen core, and on our test molecules r²SCAN's 2p shifts of Al, Si, P and S were on average 6 to 7% larger than all-electron PySCF's, by up to 0.6 eV, and some metals' were off by as large a share or more. A small shift whose initial- and final-state parts nearly cancel can be off by a larger one. A member with unlike atoms of an element gives the sort that its note names. Unless the quantity names an element, that atom can be of another element from one member to the next, as the one that binds comes first. Outside metals each face has its own zero, its vacuum level, so a change of binding energy between faces includes that of their potentials, and spectra wouldn't show it as it stands. Members can differ in their site and coverage, and their own records have the known errors."], "members": [{"member": "amorphous SiO₂ with 4.1 Si–CH₃ per nm²", "note": "2p3/2 of S in MeSO3H (which has no bond to the surface), bonded to 3 O and C; its sort is unchecked against measurements", "r²SCAN": 173.26, "HSE06": 173.45, "PBEsol": 172.88}, {"member": "amorphous SiO₂ with 4.1 OH per nm²", "note": "2p3/2 of S in MeSO3H (which has no bond to the surface), bonded to 3 O and C; its sort is unchecked against measurements", "r²SCAN": 174.3, "HSE06": 174.5, "PBEsol": 173.92}, {"member": "dried amorphous SiO₂, with strained, exposed Si and 1.4 free OH per nm²", "note": "2p3/2 of S in MeSO3H, bonded to 3 O and C; its sort is unchecked against measurements", "r²SCAN": 175.77, "HSE06": 175.99, "PBEsol": 175.35}], "agreement": {"margin": 0.1, "all methods": {"on_each_member's_sign": {"agree": 3, "disagree": 0}, "on_each_pair's_order": {"agree": 3, "disagree": 0}}, "HSE06 against r²SCAN": {"on_each_member's_sign": {"agree": 3, "disagree": 0}, "on_each_pair's_order": {"agree": 3, "disagree": 0}, "mean_difference": 0.203, "mean_absolute_difference_as_percent_of_the_mean_size": 0.1, "mean_absolute_difference_in_changes_between_members_as_percent_of_their_mean_size": 1.2}, "PBEsol against r²SCAN": {"on_each_member's_sign": {"agree": 3, "disagree": 0}, "on_each_pair's_order": {"agree": 3, "disagree": 0}, "mean_difference": -0.393, "mean_absolute_difference_as_percent_of_the_mean_size": 0.2, "mean_absolute_difference_in_changes_between_members_as_percent_of_their_mean_size": 1.6}}}, {"quantity": "shift from free MeSO3H's S bonded to 3 O and C, in eV", "methods_and_checks": ["Plane-wave PAW DFT in VASP 6.6.1, as the difference of total energies with and without a core hole, corrected on a surface for the hole's periodic images. Each functional takes the same structure, which r²SCAN+rVV10 in our DFT code relaxed, mostly from a learned potential's proposal. Each element's binding energies are tied to one measured line, so the functionals' agreement on their size shows little, and it's their changes between members that test them. The runs have a frozen core, and on our test molecules r²SCAN's 2p shifts of Al, Si, P and S were on average 6 to 7% larger than all-electron PySCF's, by up to 0.6 eV, and some metals' were off by as large a share or more. A small shift whose initial- and final-state parts nearly cancel can be off by a larger one. A member with unlike atoms of an element gives the sort that its note names. Unless the quantity names an element, that atom can be of another element from one member to the next, as the one that binds comes first. Outside metals each face has its own zero, its vacuum level, so a change of binding energy between faces includes that of their potentials, and spectra wouldn't show it as it stands. Members can differ in their site and coverage, and their own records have the known errors."], "members": [{"member": "amorphous SiO₂ with 4.1 Si–CH₃ per nm²", "note": "2p3/2 of S in MeSO3H (which has no bond to the surface), bonded to 3 O and C; counted from free MeSO3H's S bonded to 3 O and C; its sort is unchecked against measurements", "r²SCAN": -1.61, "HSE06": -1.62, "PBEsol": -1.67}, {"member": "amorphous SiO₂ with 4.1 OH per nm²", "note": "2p3/2 of S in MeSO3H (which has no bond to the surface), bonded to 3 O and C; counted from free MeSO3H's S bonded to 3 O and C; its sort is unchecked against measurements", "r²SCAN": -0.56, "HSE06": -0.57, "PBEsol": -0.63}, {"member": "dried amorphous SiO₂, with strained, exposed Si and 1.4 free OH per nm²", "note": "2p3/2 of S in MeSO3H, bonded to 3 O and C; counted from free MeSO3H's S bonded to 3 O and C; its sort is unchecked against measurements", "r²SCAN": 0.9, "HSE06": 0.92, "PBEsol": 0.8}], "agreement": {"margin": 0.1, "all methods": {"on_each_member's_sign": {"agree": 3, "disagree": 0}, "on_each_pair's_order": {"agree": 3, "disagree": 0}}, "HSE06 against r²SCAN": {"on_each_member's_sign": {"agree": 3, "disagree": 0}, "on_each_pair's_order": {"agree": 3, "disagree": 0}, "mean_difference": 0.0, "mean_absolute_difference_as_percent_of_the_mean_size": 1.3, "mean_absolute_difference_in_changes_between_members_as_percent_of_their_mean_size": 1.2}, "PBEsol against r²SCAN": {"on_each_member's_sign": {"agree": 3, "disagree": 0}, "on_each_pair's_order": {"agree": 3, "disagree": 0}, "mean_difference": -0.0767, "mean_absolute_difference_as_percent_of_the_mean_size": 7.5, "mean_absolute_difference_in_changes_between_members_as_percent_of_their_mean_size": 1.6}}}, {"quantity": "O 1s binding energy from the clean face's vacuum level, in eV", "methods_and_checks": ["Plane-wave PAW DFT in VASP 6.6.1, as the difference of total energies with and without a core hole, corrected on a surface for the hole's periodic images. Each functional takes the same structure, which r²SCAN+rVV10 in our DFT code relaxed, mostly from a learned potential's proposal. Each element's binding energies are tied to one measured line, so the functionals' agreement on their size shows little, and it's their changes between members that test them. The runs have a frozen core, and on our test molecules r²SCAN's 2p shifts of Al, Si, P and S were on average 6 to 7% larger than all-electron PySCF's, by up to 0.6 eV, and some metals' were off by as large a share or more. A small shift whose initial- and final-state parts nearly cancel can be off by a larger one. A member with unlike atoms of an element gives the sort that its note names. Unless the quantity names an element, that atom can be of another element from one member to the next, as the one that binds comes first. Outside metals each face has its own zero, its vacuum level, so a change of binding energy between faces includes that of their potentials, and spectra wouldn't show it as it stands. Members can differ in their site and coverage, and their own records have the known errors."], "members": [{"member": "amorphous SiO₂ with 4.1 Si–CH₃ per nm²", "note": "1s of O in MeSO3H (which has no bond to the surface), bonded to H and S; its sort is unchecked against measurements", "r²SCAN": 538.29, "HSE06": 538.29, "PBEsol": 538.18}, {"member": "amorphous SiO₂ with 4.1 OH per nm²", "note": "1s of O in MeSO3H (which has no bond to the surface), bonded to S; its sort is unchecked against measurements", "r²SCAN": 537.82, "HSE06": 537.82, "PBEsol": 537.84}, {"member": "dried amorphous SiO₂, with strained, exposed Si and 1.4 free OH per nm²", "note": "1s of O in MeSO3H, bonded to S, and to Si of the surface; its sort is unchecked against measurements", "r²SCAN": 539.73, "HSE06": 539.74, "PBEsol": 539.69}]}, {"quantity": "shift from free MeSO3H's O bonded to H and S, in eV", "methods_and_checks": ["Plane-wave PAW DFT in VASP 6.6.1, as the difference of total energies with and without a core hole, corrected on a surface for the hole's periodic images. Each functional takes the same structure, which r²SCAN+rVV10 in our DFT code relaxed, mostly from a learned potential's proposal. Each element's binding energies are tied to one measured line, so the functionals' agreement on their size shows little, and it's their changes between members that test them. The runs have a frozen core, and on our test molecules r²SCAN's 2p shifts of Al, Si, P and S were on average 6 to 7% larger than all-electron PySCF's, by up to 0.6 eV, and some metals' were off by as large a share or more. A small shift whose initial- and final-state parts nearly cancel can be off by a larger one. A member with unlike atoms of an element gives the sort that its note names. Unless the quantity names an element, that atom can be of another element from one member to the next, as the one that binds comes first. Outside metals each face has its own zero, its vacuum level, so a change of binding energy between faces includes that of their potentials, and spectra wouldn't show it as it stands. Members can differ in their site and coverage, and their own records have the known errors."], "members": [{"member": "amorphous SiO₂ with 4.1 Si–CH₃ per nm²", "note": "1s of O in MeSO3H (which has no bond to the surface), bonded to H and S; counted from free MeSO3H's O bonded to H and S; its sort is unchecked against measurements", "r²SCAN": -2.01, "HSE06": -2.02, "PBEsol": -2.07}, {"member": "amorphous SiO₂ with 4.1 OH per nm²", "note": "1s of O in MeSO3H (which has no bond to the surface), bonded to H and S; counted from free MeSO3H's O bonded to H and S; its sort is unchecked against measurements", "r²SCAN": -1.16, "HSE06": -1.15, "PBEsol": -1.21}, {"member": "dried amorphous SiO₂, with strained, exposed Si and 1.4 free OH per nm²", "note": "1s of O in MeSO3H, bonded to H and S; counted from free MeSO3H's O bonded to H and S; its sort is unchecked against measurements", "r²SCAN": 0.09, "HSE06": 0.11, "PBEsol": 0.02}], "agreement": {"margin": 0.1, "all methods": {"on_each_member's_sign": {"agree": 2, "disagree": 0, "too_close_to_tell": 1}, "on_each_pair's_order": {"agree": 3, "disagree": 0}}, "HSE06 against r²SCAN": {"on_each_member's_sign": {"agree": 2, "disagree": 0, "too_close_to_tell": 1}, "on_each_pair's_order": {"agree": 3, "disagree": 0}, "mean_difference": 0.00667, "mean_absolute_difference_as_percent_of_the_mean_size": 1.2, "mean_absolute_difference_in_changes_between_members_as_percent_of_their_mean_size": 1.4}, "PBEsol against r²SCAN": {"on_each_member's_sign": {"agree": 2, "disagree": 0, "too_close_to_tell": 1}, "on_each_pair's_order": {"agree": 3, "disagree": 0}, "mean_difference": -0.06, "mean_absolute_difference_as_percent_of_the_mean_size": 5.5, "mean_absolute_difference_in_changes_between_members_as_percent_of_their_mean_size": 1.0}}}, {"quantity": "C 1s binding energy from the clean face's vacuum level, in eV", "methods_and_checks": ["Plane-wave PAW DFT in VASP 6.6.1, as the difference of total energies with and without a core hole, corrected on a surface for the hole's periodic images. Each functional takes the same structure, which r²SCAN+rVV10 in our DFT code relaxed, mostly from a learned potential's proposal. Each element's binding energies are tied to one measured line, so the functionals' agreement on their size shows little, and it's their changes between members that test them. The runs have a frozen core, and on our test molecules r²SCAN's 2p shifts of Al, Si, P and S were on average 6 to 7% larger than all-electron PySCF's, by up to 0.6 eV, and some metals' were off by as large a share or more. A small shift whose initial- and final-state parts nearly cancel can be off by a larger one. A member with unlike atoms of an element gives the sort that its note names. Unless the quantity names an element, that atom can be of another element from one member to the next, as the one that binds comes first. Outside metals each face has its own zero, its vacuum level, so a change of binding energy between faces includes that of their potentials, and spectra wouldn't show it as it stands. Members can differ in their site and coverage, and their own records have the known errors."], "members": [{"member": "amorphous SiO₂ with 4.1 Si–CH₃ per nm²", "note": "1s of C in MeSO3H (which has no bond to the surface), bonded to 3 H and S; its sort is unchecked against measurements", "r²SCAN": 290.19, "HSE06": 290.25, "PBEsol": 290.09}, {"member": "amorphous SiO₂ with 4.1 OH per nm²", "note": "1s of C in MeSO3H (which has no bond to the surface), bonded to 3 H and S; its sort is unchecked against measurements", "r²SCAN": 290.91, "HSE06": 291.0, "PBEsol": 290.82}, {"member": "dried amorphous SiO₂, with strained, exposed Si and 1.4 free OH per nm²", "note": "1s of C in MeSO3H, bonded to 3 H and S; its sort is unchecked against measurements", "r²SCAN": 292.23, "HSE06": 292.32, "PBEsol": 292.13}], "agreement": {"margin": 0.1, "all methods": {"on_each_member's_sign": {"agree": 3, "disagree": 0}, "on_each_pair's_order": {"agree": 3, "disagree": 0}}, "HSE06 against r²SCAN": {"on_each_member's_sign": {"agree": 3, "disagree": 0}, "on_each_pair's_order": {"agree": 3, "disagree": 0}, "mean_difference": 0.08, "mean_absolute_difference_as_percent_of_the_mean_size": 0.0, "mean_absolute_difference_in_changes_between_members_as_percent_of_their_mean_size": 1.5}, "PBEsol against r²SCAN": {"on_each_member's_sign": {"agree": 3, "disagree": 0}, "on_each_pair's_order": {"agree": 3, "disagree": 0}, "mean_difference": -0.0967, "mean_absolute_difference_as_percent_of_the_mean_size": 0.0, "mean_absolute_difference_in_changes_between_members_as_percent_of_their_mean_size": 0.5}}}, {"quantity": "shift from free MeSO3H's C bonded to 3 H and S, in eV", "methods_and_checks": ["Plane-wave PAW DFT in VASP 6.6.1, as the difference of total energies with and without a core hole, corrected on a surface for the hole's periodic images. Each functional takes the same structure, which r²SCAN+rVV10 in our DFT code relaxed, mostly from a learned potential's proposal. Each element's binding energies are tied to one measured line, so the functionals' agreement on their size shows little, and it's their changes between members that test them. The runs have a frozen core, and on our test molecules r²SCAN's 2p shifts of Al, Si, P and S were on average 6 to 7% larger than all-electron PySCF's, by up to 0.6 eV, and some metals' were off by as large a share or more. A small shift whose initial- and final-state parts nearly cancel can be off by a larger one. A member with unlike atoms of an element gives the sort that its note names. Unless the quantity names an element, that atom can be of another element from one member to the next, as the one that binds comes first. Outside metals each face has its own zero, its vacuum level, so a change of binding energy between faces includes that of their potentials, and spectra wouldn't show it as it stands. Members can differ in their site and coverage, and their own records have the known errors."], "members": [{"member": "amorphous SiO₂ with 4.1 Si–CH₃ per nm²", "note": "1s of C in MeSO3H (which has no bond to the surface), bonded to 3 H and S; counted from free MeSO3H's C bonded to 3 H and S; its sort is unchecked against measurements", "r²SCAN": -1.95, "HSE06": -1.95, "PBEsol": -2.01}, {"member": "amorphous SiO₂ with 4.1 OH per nm²", "note": "1s of C in MeSO3H (which has no bond to the surface), bonded to 3 H and S; counted from free MeSO3H's C bonded to 3 H and S; its sort is unchecked against measurements", "r²SCAN": -1.22, "HSE06": -1.21, "PBEsol": -1.28}, {"member": "dried amorphous SiO₂, with strained, exposed Si and 1.4 free OH per nm²", "note": "1s of C in MeSO3H, bonded to 3 H and S; counted from free MeSO3H's C bonded to 3 H and S; its sort is unchecked against measurements", "r²SCAN": 0.09, "HSE06": 0.11, "PBEsol": 0.03}], "agreement": {"margin": 0.1, "all methods": {"on_each_member's_sign": {"agree": 2, "disagree": 0, "too_close_to_tell": 1}, "on_each_pair's_order": {"agree": 3, "disagree": 0}}, "HSE06 against r²SCAN": {"on_each_member's_sign": {"agree": 2, "disagree": 0, "too_close_to_tell": 1}, "on_each_pair's_order": {"agree": 3, "disagree": 0}, "mean_difference": 0.01, "mean_absolute_difference_as_percent_of_the_mean_size": 0.9, "mean_absolute_difference_in_changes_between_members_as_percent_of_their_mean_size": 1.0}, "PBEsol against r²SCAN": {"on_each_member's_sign": {"agree": 2, "disagree": 0, "too_close_to_tell": 1}, "on_each_pair's_order": {"agree": 3, "disagree": 0}, "mean_difference": -0.06, "mean_absolute_difference_as_percent_of_the_mean_size": 5.5, "mean_absolute_difference_in_changes_between_members_as_percent_of_their_mean_size": 0.0}}}, {"quantity": "shift from free MeSO3H's O bonded to S, in eV", "methods_and_checks": ["Plane-wave PAW DFT in VASP 6.6.1, as the difference of total energies with and without a core hole, corrected on a surface for the hole's periodic images. Each functional takes the same structure, which r²SCAN+rVV10 in our DFT code relaxed, mostly from a learned potential's proposal. Each element's binding energies are tied to one measured line, so the functionals' agreement on their size shows little, and it's their changes between members that test them. The runs have a frozen core, and on our test molecules r²SCAN's 2p shifts of Al, Si, P and S were on average 6 to 7% larger than all-electron PySCF's, by up to 0.6 eV, and some metals' were off by as large a share or more. A small shift whose initial- and final-state parts nearly cancel can be off by a larger one. A member with unlike atoms of an element gives the sort that its note names. Unless the quantity names an element, that atom can be of another element from one member to the next, as the one that binds comes first. Outside metals each face has its own zero, its vacuum level, so a change of binding energy between faces includes that of their potentials, and spectra wouldn't show it as it stands. Members can differ in their site and coverage, and their own records have the known errors."], "members": [{"member": "amorphous SiO₂ with 4.1 Si–CH₃ per nm²", "note": "1s of O in MeSO3H (which has no bond to the surface), bonded to S; counted from free MeSO3H's O bonded to S; its sort is unchecked against measurements", "r²SCAN": -1.65, "HSE06": -1.67, "PBEsol": -1.71}, {"member": "amorphous SiO₂ with 4.1 OH per nm²", "note": "1s of O in MeSO3H (which has no bond to the surface), bonded to S; counted from free MeSO3H's O bonded to S; its sort is unchecked against measurements", "r²SCAN": -0.62, "HSE06": -0.63, "PBEsol": -0.68}, {"member": "dried amorphous SiO₂, with strained, exposed Si and 1.4 free OH per nm²", "note": "1s of O in MeSO3H, bonded to S, and to Si of the surface; counted from free MeSO3H's O bonded to S; its sort is unchecked against measurements", "r²SCAN": 1.33, "HSE06": 1.34, "PBEsol": 1.22}], "agreement": {"margin": 0.1, "all methods": {"on_each_member's_sign": {"agree": 3, "disagree": 0}, "on_each_pair's_order": {"agree": 3, "disagree": 0}}, "HSE06 against r²SCAN": {"on_each_member's_sign": {"agree": 3, "disagree": 0}, "on_each_pair's_order": {"agree": 3, "disagree": 0}, "mean_difference": -0.00667, "mean_absolute_difference_as_percent_of_the_mean_size": 1.1, "mean_absolute_difference_in_changes_between_members_as_percent_of_their_mean_size": 1.0}, "PBEsol against r²SCAN": {"on_each_member's_sign": {"agree": 3, "disagree": 0}, "on_each_pair's_order": {"agree": 3, "disagree": 0}, "mean_difference": -0.0767, "mean_absolute_difference_as_percent_of_the_mean_size": 6.4, "mean_absolute_difference_in_changes_between_members_as_percent_of_their_mean_size": 1.7}}}]}